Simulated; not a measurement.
{"formula": "EuRhF6", "space_group": "P-1", "property": "magnetic ordering temperature, exchange couplings and magnons", "method": {"name": "r²SCAN+U (U = 5.4 eV on Eu) linear response, with a classical Monte Carlo", "program": "The DFT code and UppASD 6.0.2", "known_error": "Our tests had too few crystals with such spins to give its error."}, "notes": ["The spins are turned slightly, with all the electrons free to relax, and the energy is mapped on E = −Σ J e·e over pairs of unit vectors, so a positive J favours parallel spins.", "The response is on a k-mesh of 120 points, with 172 empty bands and a smearing of 0.05 eV.", "The Curie–Weiss temperature is much rougher than an ordering temperature, and can have the wrong sign where couplings compete.", "With the same couplings, quantum spins S would have mean-field and Curie–Weiss temperatures (S + 1)/S times as large as these classical ones.", "The model leaves out the spins' dipolar energy, which matters where they order at a few kelvin.", "With a U the couplings and magnons may still be too strong. Classical spins order too low, which can hide that in the temperature.", "The remaining notes are on the crystal's structure and ground state.", "r²SCAN puts Eu's filled 4f levels too high, which narrows the gap of a compound of divalent Eu or closes it, and its volume can be 5% too small. It also binds trivalent Eu too weakly, by about 0.6 eV for each Eu atom beyond its usual error, in our test against measurement.", "Beside the open 4f shell of trivalent Ce, Eu or Yb, the gap in r²SCAN usually opens at the 4f levels, and was 4 to 8 times too narrow in our tests on five oxides.", "r²SCAN can choose the wrong magnetic order, or give one to a crystal that really has none."], "caution": "Some of these results are doubtful; see the notes after them.", "values": {"curie_temperature_K": null}, "structure": {"cell": {"a": 5.118, "b": 5.266, "c": 5.706, "alpha": 64.86, "beta": 65.79, "gamma": 62.12}, "sites": [["Eu", "1a", 0, 0, 0], ["Rh", "1h", 0.5, 0.5, 0.5], ["F", "2i", 0.132, 0.7252, 0.7274], ["F", "2i", 0.265, 0.5705, 0.2657], ["F", "2i", 0.4194, 0.1292, 0.7387]], "relaxed_in": "r²SCAN", "starting_structure": "a calculated one from the Alexandria database"}, "ground_state": {"method": "r²SCAN", "program": "dft", "energy_above_hull_meV_per_atom": 56, "magnetic_order": "ferromagnetic"}, "notes_on_the_results": {"notes": ["None of the figures below is given as a value, since its Eu has the moment of the trivalent ion, whose real orbital moment cancels its spin, so that the real crystal may lack the model's spins on Eu.", "In this calculation it is an insulator. Its spins are Eu 6.00 μB, with what they induce around them.", "The chief couplings in meV, each with the first atom's number of such neighbours: Eu–Eu +0.04 (2 at 5.12 Å), +0.01 (2 at 5.27 Å), +0.02 (2 at 5.36 Å), +0.02 (2 at 5.71 Å), +0.02 (4 at 5.90 Å), +0.05 (2 at 7.73 Å).", "All of one atom's couplings add up to: Eu +0.41 meV. The model fades them out between 7 and 14 Å, and each sum is of the faded ones, though the chief couplings are given whole.", "In the model this order is stable against every small turn, so no spiral, canting or other order lies lower.", "In a classical Monte Carlo (UppASD) it orders at 1.3 K, against 1.6 K in mean field. The Curie–Weiss temperature is +1.6 K for these classical spins.", "Magnons, by UppASD's linear spin-wave theory without anisotropy: their band is 0.20 meV wide, and the stiffness D of ħω = Dq² is 0.91 meV Å², the geometric mean of three principal values that run from 0.62 to 1.4. That is an exchange stiffness A of 0.02 pJ/m.", "In our tests this response put near neighbours' couplings up to about 4 meV too far in favour of the order that it started from. With couplings as weak as these, that can decide whether the order is stable, and raise its temperature and its magnons' energies and speeds.", "The remaining notes are on the crystal's structure and ground state.", "The crystal's relaxation began in space group R-3 with 8 atoms in the primitive cell, and didn't keep that symmetry.", "Its Eu has a moment of about 6 μB, which marks it as trivalent, or nearly so. The real trivalent ion has no moment in its ground state, since its orbital moment, which is left out here, cancels its spin. r²SCAN also puts its one empty majority-spin 4f level at or just above the Fermi level, which closes any real gap or makes it far too narrow."]}, "run_times": {"this_property": ["r²SCAN+U single point (16 atoms, 60 k-points, spin-polarised, light settings): 12 s on 16 vCPUs (Intel Xeon).", "r²SCAN+U single point with exchange couplings (16 atoms, 120 k-points, spin-polarised): 10 min on 16 vCPUs (Intel Xeon).", "UppASD, classical Heisenberg Monte Carlo temperature scan with the model's ground state and spin waves (2 spins and 96 couplings per cell, supercells of some thousands of spins): 16 s on 16 vCPUs (AMD EPYC).", "Together these used 2.9 vCPU-hours."]}}